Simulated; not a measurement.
{"formula": "Ca6Pd2Bi", "space_group": "Immm", "property": "orbital make-up of the electronic states", "method": {"name": "r²SCAN, with Löwdin's projections of the states", "program": "our DFT code", "known_error": "In our tests on 61 crystals, our DFT code and VASP agreed within 0.05 eV on a centre and 1 point on a share nine times in ten, but another choice of orbitals often changes a share by 10 to 60% of itself, and typically moves a centre by 0.1 eV, or by 0.3 for an early metal's d and 0.7 for a metal's p."}, "notes": ["Our DFT code projects the states on free atoms' orbitals, made orthogonal by Löwdin's method, and our own script averages over energy, so counts and shares are approximate.", "A shell's centre is the mean energy of the middle 80% of its filled states, over all its element's atoms, and its marks are the means around their 10% and 90% points. Its count includes its share of the bonds, so a formally empty shell has one too.", "Energies are from the Fermi level, and states are counted down to −12 eV, or −17 for Bi 6s and Bi 6p. A shell may have gaps between its marks, so its centre is a mean and needn't be a level. Weight in a distant band can pull a mark far out, and the centre too.", "Densities of states are of both spins, and are converged to about 5%, except beside narrow peaks and in dips. Those at the Fermi level are averaged over about 0.1 eV, so beside a steep edge they take in its tail.", "The rest of the states lies in shells that aren't named, such as most elements' outer s, or in no orbital, as between the atoms. Most metals' empty p shells aren't projected on, so their neighbours' counts and shares take in part of that weight.", "The empty d shell of Ca is projected on for the shares, and not for the counts.", "The d shell of Ca is wide enough to take in part of the neighbours' states, so its weight at the Fermi level can be too high.", "These states are calculated without spin–orbit coupling, which would split Bi 6p."], "structure": {"cell": {"a": 9.684, "b": 10.24, "c": 10.776}, "sites": [["Ca", "8l", 0, 0.2914, 0.2351], ["Ca", "8m", 0.1911, 0, 0.1676], ["Ca", "8n", 0.288, 0.3212, 0], ["Pd", "4g", 0, 0.1479, 0], ["Pd", "4i", 0, 0, 0.3731], ["Bi", "2b", 0, 0.5, 0.5], ["Bi", "2d", 0.5, 0, 0.5]], "relaxed_in": "r²SCAN", "starting_structure": "a calculated one from the Alexandria database"}, "values": {"filled_shells": {"Pd 4d": {"electrons_per_atom": 9.7, "centre_eV": -3.0, "lower_mark_eV": -3.6, "upper_mark_eV": -2.3}, "Bi 6s": {"electrons_per_atom": 1.9, "centre_eV": -11.04, "lower_mark_eV": -11.2, "upper_mark_eV": -8.9}, "Bi 6p": {"electrons_per_atom": 4.8, "centre_eV": -2.54, "lower_mark_eV": -3.7, "upper_mark_eV": -1.0}}, "states_at_the_fermi_level_per_eV_per_atom": 0.58, "mean_states_per_eV_per_atom_in_ranges_from_the_fermi_level": {"−1.5 to 0 eV": 0.45, "−0.3 to 0 eV": 0.46, "0 to 0.3 eV": 0.46, "0 to 1.5 eV": 0.74}, "shares_at_the_fermi_level_percent": {"Ca 3d": 54, "Bi 6p": 5, "Pd 4d": 5, "the rest": 35}, "states_at_the_fermi_level_per_eV_per_atom_of_its_element": {"Ca 3d": 0.48, "Pd 4d": 0.13, "Bi 6s": 0.013, "Bi 6p": 0.28}}, "ground_state": {"method": "r²SCAN", "program": "our DFT code", "energy_above_hull_meV_per_atom": 59, "magnetic_order": "none"}, "notes_on_the_results": {"notes": ["Within 1.5 eV of the Fermi level the density of states, per eV and atom and averaged over about 0.1 eV, is highest (1.11) at +1.40 eV. Within 1.5 eV of the Fermi level it is lowest (0.26) at the lower end of that range."]}, "run_times": {"this_property": ["Our DFT code, r²SCAN single point with density of states, 2 runs (18 atoms, 5×5×5 k-mesh, 10×10×10 k-mesh for the density of states): 2.4 to 3.0 min each on 16 vCPUs (Intel Xeon).", "Of these, the runs added for the analysis of the shells (methods run: r²SCAN) used 38 vCPU-minutes.", "Of these, the runs added for the analysis of the Fermi level (methods run: r²SCAN) used 47 vCPU-minutes.", "A calculation may also rest on runs that weren't added for it."]}}